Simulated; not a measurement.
{"what": "the Zn 2p, Ga 2p and O 1s XPS lines at a defect", "defect": "a vacancy of O", "place": "2.7 Å into the amorphous InGaZn₄O₇ from interface 1, amorphous InGaZn₄O₇ under amorphous HfO₂", "stack": "amorphous HfO₂ on amorphous InGaZn₄O₇", "series": ["XPS lines: the O vacancy in a stack of amorphous HfO₂ on amorphous InGaZn₄O₇, by its depth at interface 1, amorphous InGaZn₄O₇ under amorphous HfO₂"], "model": "The clean cell has 263 atoms and is 11.0 × 11.0 Å in the plane. It repeats 14 Å of amorphous InGaZn₄O₇ and 12 Å of amorphous HfO₂, with no vacuum. The periodic stack has 14 Å of amorphous InGaZn₄O₇ and 12 Å of amorphous HfO₂, with two abrupt interfaces and no hydrogen. Both glasses were melted and quenched together, with walls to keep their cations from mixing, on the learned potential NEP89, and then annealed on the learned potential PET-MAD, while a restraint kept the layers from polarising along the normal. This one was chosen from 10 that r²SCAN relaxed, by their energies, gaps, built-in fields and odd coordinations. r²SCAN aged it by keeping whichever of 560 local disturbances lowered it, and relaxed its atoms and its period at a fixed area. It is one model of many possible local structures.", "method": "XPS binding energies by ΔSCF in VASP 6.6.1, with plane waves to 420 eV and PAW potentials, in the screened hybrid HSE06, the meta-GGA r²SCAN and the GGA PBEsol, each self-consistent. A binding energy is the total energy with one core electron taken from one atom, less the ground state's, with the atoms held. The valence electrons relax about the hole. The hole is spherical and has no spin, and the other core electrons are frozen, so there are no multiplets, spin–orbit splittings, satellites or widths. The structures were relaxed beforehand in our DFT code's HSE06. The runs have the one k-point (¼, ¼, ¼). The electron leaves the cell, and the hole's periodic images are removed by this study's own solution of Komsa and Pasquarello's model, with the layers' calculated optical permittivities. That leaves a lone hole at its nearest interface, with the thick layer on each side going on for ever, and with any layer of under 8.5 Å between them as it is. No layer has free carriers. The defect has the lowest form that a search found near its site, from starts that were built by rule or proposed by learned potentials. It's named as it was built, and its bonds show what it became. Only a few of the added and near atoms have a hole. Most near ones were picked for a bond to an added atom or for the largest change of their potential in our DFT code, so they aren't typical. Each charge has the spin that a search for lower electronic states found in our DFT code, and keeps it with the hole. Of the charges that stayed at the defect, those given are up to three that HSE06 has lowest as the Fermi level crosses the upper half of the gap of amorphous InGaZn₄O₇, with the one at its top, and the neutral one of a bare O vacancy. None under −4 was tried, and those over +4 only for some impurities and added protons. The defect's own images are removed by that model too, with static permittivities, and its cell is lined up with the clean stack at the far atoms. The PAW files are Ga_d, Hf_sv_GW, In_d, O and Zn. VASP's warning from BRMIX comes once, as a charged cell's run starts from neutral atoms' densities, and is harmless there. Where mixing didn't settle, a run went on by direct minimisation, and any error from FEXCP is that first try's.", "known_errors": "Against measurements, this study's HSE06 values (r²SCAN's at metals) were off on average by 0.32 eV (28.4%) in 55 shifts of atoms at interfaces or defects (with the right sign in 50 of the 51 of 0.3 eV or more), 0.33 eV (12.1%) in 16 shifts between layers (with the right sign in 16 of the 16 of 0.3 eV or more) and 0.42 eV (42% of a typical shift of 1 eV) in 38 lines counted from another element's or from a metal's Fermi level. Our marks are 25% with nine right signs in ten for each of the first two groups, and 0.5 eV for the third. By those, the first misses. Without GeO₂'s values, whose miss led us to change Ge's PAW file, the first group was 0.29 eV (26.6%) off, and the first misses. 49 more measured values have no calculated one. A measured peak's assignment to a bonding is itself often inferred, and some were measured on another shell, as Ga's and Ge's 3d. Of the shifts in the first two groups, Ga's 6 were 0.39 eV (55%) off, too small; O's 12 were 0.50 eV (32.1%) off. As a test of the frozen core, HSE06's shifts between gas molecules were set against all-electron ΔSCF in PySCF: Zn 2p was, on average over 2 shifts, 0.07 eV (5%) too small; Ga 2p was, on average over 2 shifts, 0.08 eV (5%) too large; O 1s was, on average over 15 shifts, 0.02 eV (1%) off. In r²SCAN, a cell of twice the area moved six shifts in three clean stacks by up to 0.04 eV (4% of a shift of 1 eV), and a 4 × 4 mesh of k-points by up to 0.01. A shift between two layers includes this model's interface dipole. Its error can only be judged from the band offsets, which have the functional's own error too. Over this study's defects the size checks average 0.02, 0.03 and 0.07 eV at charges 0, ±1 and ±2 (about 9, 3 and 6% of the initial-state changes), though far-reaching forms have none. At ±3 and ±4, where few have one, the correction for the defect's images averages 0.4 eV (25%). No higher charge has one, so those are the least sure. ", "notes": ["With the defect in charge +2, 21 bonds beyond the defect's own atoms have formed or broken, so the changes include a rearrangement of the stack."], "conventions": "A shift is positive where the binding energy is higher, and counts from a layer's mean line in the clean stack: Zn 2p, Ga 2p and O 1s from that of the amorphous InGaZn₄O₇ and O 1s from that of the amorphous HfO₂. A mean line is that of the layer's regular inner atoms, with their mean initial state and the mean screening of up to three of them. A shift's initial-state part is that of the core's Kohn–Sham level in the ground state, and its final-state part is the rest, which comes from how the hole is screened. Where both layers have an element, each atom's shift counts from the layer in which it lies. No shift between the two layers is given, since this model's interface dipole is probably far from a real stack's. Each binding energy is calculated as a difference from the same line in a gas, and put on an absolute scale by the measured Zn 2p₃/₂ at 1029.1 eV in Zn (as given in J. Chem. Phys., 68, 696, 1978) and O 1s at 539.9 eV in H₂O (as given in Huang, J. Chem. Theory Comput., 20, 7990, 2024). A shift uses no measured value. The valence edge of amorphous InGaZn₄O₇ is its bulk's, at the layer's middle in the clean stack, in each functional's own bands, and a crystal's includes spin–orbit coupling. Its distance from this cell's last filled level is our DFT code's, with r²SCAN's for PBEsol. A measurement from the Fermi level is higher by that level's height over the edge. An IAO charge is an atom's charge in our DFT code's intrinsic atomic orbitals, in HSE06, without the hole. Atoms keep their numbers in the clean stack. A depth counts from the plane that divides two layers, which an interface's own atoms can lie on either side of. Interface 1 is amorphous InGaZn₄O₇ under amorphous HfO₂. Interface 2 is amorphous InGaZn₄O₇ over amorphous HfO₂. Added atoms follow the last. A change is an atom's binding energy with the defect, less its own in the clean stack. Places in Å count from the defect's centre, with z across the layers. A size check is what a cell of twice the area, relaxed again, would add to a line's initial-state part, going by the potential at that atom in our DFT code's HSE06. The values don't include it.", "mean_lines_of_the_clean_stack": [{"line": "Ga 2p", "layer": "amorphous InGaZn₄O₇", "inner_atoms": 8, "of_which_a_hole_counts_in_the_mean": 3, "shift_eV": "the zero", "Ga 2p binding energy from the valence edge of amorphous InGaZn₄O₇, less that of gaseous GaCl₃ from the vacuum, eV": {"HSE06": -11.08, "r²SCAN": -10.32, "PBEsol": -10.09}, "standard_deviation_of_their_initial_state_shifts_in_PBEsol_eV": 0.18, "slope_of_the_layer's_initial_state_shifts_along_z_in_PBEsol_eV_per_nm": -0.12, "part of the line that is screening by the other layers, in the continuum model, eV": -0.01}, {"line": "Zn 2p", "layer": "amorphous InGaZn₄O₇", "inner_atoms": 20, "of_which_a_hole_counts_in_the_mean": 3, "shift_eV": "the zero", "Zn 2p₃/₂ binding energy from the valence edge of amorphous InGaZn₄O₇, eV": {"HSE06": 1019.28, "r²SCAN": 1019.96, "PBEsol": 1020.03}, "standard_deviation_of_their_initial_state_shifts_in_PBEsol_eV": 0.21, "slope_of_the_layer's_initial_state_shifts_along_z_in_PBEsol_eV_per_nm": -0.12, "part of the line that is screening by the other layers, in the continuum model, eV": -0.01}, {"line": "O 1s", "layer": "amorphous InGaZn₄O₇", "inner_atoms": 44, "of_which_a_hole_counts_in_the_mean": 3, "shift_eV": "the zero", "O 1s binding energy from the valence edge of amorphous InGaZn₄O₇, eV": {"HSE06": 527.89, "r²SCAN": 528.72, "PBEsol": 529.04}, "standard_deviation_of_their_initial_state_shifts_in_PBEsol_eV": 0.29, "slope_of_the_layer's_initial_state_shifts_along_z_in_PBEsol_eV_per_nm": -0.12, "part of the line that is screening by the other layers, in the continuum model, eV": -0.01}, {"line": "O 1s", "layer": "amorphous HfO₂", "inner_atoms": 39, "of_which_a_hole_counts_in_the_mean": 3, "shift_eV": "the zero", "standard_deviation_of_their_initial_state_shifts_in_PBEsol_eV": 0.27, "slope_of_the_layer's_initial_state_shifts_along_z_in_PBEsol_eV_per_nm": 0.15, "part of the line that is screening by the other layers, in the continuum model, eV": 0.01}], "the_same_atoms_in_the_clean_stack": [{"atom": "Zn35", "place": "2.6 Å into the amorphous InGaZn₄O₇ from interface 1", "bonds_angstrom": {"O220": 1.908, "O76": 1.959, "O84": 1.96, "O104": 2.041}, "iao_charge": 1.49, "Zn 2p shift, eV": {"HSE06": -0.23, "r²SCAN": -0.2, "PBEsol": -0.16}, "parts_of_PBEsol's_shift_eV": {"initial_state": -0.1, "final_state": -0.06}}, {"atom": "Ga7", "place": "3.9 Å into the amorphous InGaZn₄O₇ from interface 1", "bonds_angstrom": {"O118": 1.812, "O230": 1.833, "O84": 1.856, "O101": 1.902}, "iao_charge": 0.98, "Ga 2p shift, eV": {"HSE06": -0.1, "r²SCAN": -0.08, "PBEsol": -0.07}, "parts_of_PBEsol's_shift_eV": {"initial_state": -0.05, "final_state": -0.02}}, {"atom": "O78", "place": "0.5 Å into the amorphous InGaZn₄O₇ from interface 1", "bonds_angstrom": {"Zn26": 1.941, "Zn34": 1.969, "Hf145": 2.047}, "bond_angles_degrees": [106, 115, 131], "iao_charge": -1.16, "O 1s shift, eV": {"HSE06": -0.38, "r²SCAN": -0.33, "PBEsol": -0.29}, "parts_of_PBEsol's_shift_eV": {"initial_state": -0.47, "final_state": 0.18}}, {"atom": "O101", "place": "3.5 Å into the amorphous InGaZn₄O₇ from interface 1", "bonds_angstrom": {"Ga7": 1.902, "Zn31": 1.997, "Zn34": 2.099, "In22": 2.137}, "iao_charge": -1.03, "O 1s shift, eV": {"HSE06": 0.43, "r²SCAN": 0.42, "PBEsol": 0.4}, "parts_of_PBEsol's_shift_eV": {"initial_state": 0.26, "final_state": 0.14}}], "with_the_defect": [{"charge": "+2", "net_spin_moment_mu_B": 0, "place": "2.7 Å into the amorphous InGaZn₄O₇ from interface 1", "new_bonds_angstrom": {"Ga6–O238": 2.29, "Ga7–O123": 1.94, "In21–O137": 2.08, "Zn24–O78": 2.08, "Zn24–O230": 2.06, "Zn28–O92": 1.95, "Zn29–O122": 2.01, "Zn34–O83": 2.28, "Zn35–O98": 2.18, "Zn49–O100": 2.28, "Zn50–O217": 2.03, "Zn53–O190": 1.98, "Zn59–O92": 2.05, "Hf179–O198": 2.7}, "broken_bonds_angstrom": {"In21–O123": 3.0, "Zn24–O236": 2.76, "Zn25–O87": 2.75, "Zn28–O230": 2.64, "Zn32–O92": 3.45, "Zn36–O190": 3.22, "Zn50–O98": 2.51, "Zn53–O92": 3.21, "Zn59–O83": 2.68, "Hf169–O217": 2.9, "Hf181–O251": 2.84, "Hf182–O192": 2.83}, "atoms_with_a_hole": [{"atom": "Zn35", "which": "2.7 Å from the defect's centre", "place": "2.6 Å into the amorphous InGaZn₄O₇ from interface 1", "bonds_angstrom": {"O220": 1.863, "O104": 1.911, "O76": 2.009, "O98": 2.183}, "iao_charge": 1.48, "Zn 2p shift, eV": {"HSE06": 0.41, "r²SCAN": 0.39, "PBEsol": 0.34}, "parts_of_PBEsol's_shift_eV": {"initial_state": 0.49, "final_state": -0.15}, "change_eV": {"HSE06": 0.63, "r²SCAN": 0.59, "PBEsol": 0.5}, "parts_of_PBEsol's_change_eV": {"initial_state": 0.58, "final_state": -0.08}}, {"atom": "Ga7", "which": "2.8 Å from the defect's centre", "place": "4.4 Å into the amorphous InGaZn₄O₇ from interface 1", "bonds_angstrom": {"O230": 1.835, "O118": 1.84, "O101": 1.849, "O123": 1.935}, "iao_charge": 0.97, "Ga 2p shift, eV": {"HSE06": 0.2, "r²SCAN": 0.2, "PBEsol": 0.15}, "parts_of_PBEsol's_shift_eV": {"initial_state": 0.23, "final_state": -0.08}, "change_eV": {"HSE06": 0.29, "r²SCAN": 0.28, "PBEsol": 0.23}, "parts_of_PBEsol's_change_eV": {"initial_state": 0.28, "final_state": -0.05}}, {"atom": "O78", "which": "2.9 Å from the defect's centre", "place": "0.7 Å into the amorphous InGaZn₄O₇ from interface 1", "bonds_angstrom": {"Zn26": 1.969, "Zn34": 2.059, "Zn24": 2.084, "Hf145": 2.116}, "iao_charge": -1.18, "O 1s shift, eV": {"HSE06": 0.23, "r²SCAN": 0.25, "PBEsol": 0.26}, "parts_of_PBEsol's_shift_eV": {"initial_state": 0.17, "final_state": 0.09}, "change_eV": {"HSE06": 0.61, "r²SCAN": 0.58, "PBEsol": 0.55}, "parts_of_PBEsol's_change_eV": {"initial_state": 0.64, "final_state": -0.09}}, {"atom": "O101", "which": "2.4 Å from the defect's centre", "place": "3.5 Å into the amorphous InGaZn₄O₇ from interface 1", "bonds_angstrom": {"Ga7": 1.849, "Zn31": 1.913, "Zn34": 2.083, "In22": 2.399}, "iao_charge": -1.06, "O 1s shift, eV": {"HSE06": 0.74, "r²SCAN": 0.71, "PBEsol": 0.64}, "parts_of_PBEsol's_shift_eV": {"initial_state": 0.52, "final_state": 0.12}, "change_eV": {"HSE06": 0.31, "r²SCAN": 0.29, "PBEsol": 0.25}, "parts_of_PBEsol's_change_eV": {"initial_state": 0.26, "final_state": -0.01}}], "near_atoms_angstrom": {"Zn31": [-1.97, -0.44, -0.29], "Zn24": [1.14, 1.42, 0.98], "O76": [0.23, -1.7, -1.62], "O101": [-1.78, 1.38, -0.85], "O68": [2.55, 0.18, 0.32], "O201": [-2.06, -0.41, 1.65], "Zn35": [0.2, -2.69, 0.13], "Ga7": [-0.39, 2.19, -1.75], "O78": [-0.59, 2.02, 1.97], "O230": [0.98, 2.69, -0.63], "O236": [0.48, -0.43, 2.93], "Zn39": [1.17, -0.48, -2.85], "O118": [0.43, 1.29, -3.13], "Zn34": [-2.05, 2.74, 0.71], "Zn36": [3.03, -1.69, 0.52], "O220": [1.64, -2.83, 1.3], "O104": [-1.56, -3.09, 0.76]}, "PBEsol's initial-state changes of the near atoms' lines, with no hole, eV": {"Zn31 2p": 0.61, "Zn24 2p": 0.38, "O76 1s": 0.54, "O101 1s": 0.26, "O68 1s": 0.42, "O201 1s": 0.24, "Zn35 2p": 0.58, "Ga7 2p": 0.28, "O78 1s": 0.64, "O230 1s": 0.19, "O236 1s": -0.3, "Zn39 2p": 0.32, "O118 1s": 0.45, "Zn34 2p": 0.21, "Zn36 2p": 0.43, "O220 1s": 0.37, "O104 1s": 0.05}}, {"charge": "0", "net_spin_moment_mu_B": 0, "place": "2.7 Å into the amorphous InGaZn₄O₇ from interface 1", "atoms_with_a_hole": [{"atom": "Zn35", "which": "1.7 Å from the defect's centre", "place": "2.6 Å into the amorphous InGaZn₄O₇ from interface 1", "bonds_angstrom": {"O220": 1.941, "O76": 1.956, "O104": 2.104, "Zn31": 2.612}, "iao_charge": 1.34, "Zn 2p shift, eV": {"HSE06": -0.11, "r²SCAN": -0.07, "PBEsol": -0.03}, "parts_of_PBEsol's_shift_eV": {"initial_state": 0.55, "final_state": -0.58}, "change_eV": {"HSE06": 0.12, "r²SCAN": 0.13, "PBEsol": 0.13}, "parts_of_PBEsol's_change_eV": {"initial_state": 0.65, "final_state": -0.52}, "size_check_eV": 0.02}, {"atom": "Ga7", "which": "1.5 Å from the defect's centre", "place": "3.8 Å into the amorphous InGaZn₄O₇ from interface 1", "bonds_angstrom": {"O118": 1.842, "O230": 1.882, "O101": 1.967}, "bond_angles_degrees": [102, 110, 111], "iao_charge": 0.26, "Ga 2p shift, eV": {"HSE06": -0.44, "r²SCAN": -0.42, "PBEsol": -0.32}, "parts_of_PBEsol's_shift_eV": {"initial_state": 0.39, "final_state": -0.71}, "change_eV": {"HSE06": -0.35, "r²SCAN": -0.34, "PBEsol": -0.25}, "parts_of_PBEsol's_change_eV": {"initial_state": 0.45, "final_state": -0.7}, "size_check_eV": 0.02}, {"atom": "O78", "which": "3.1 Å from the defect's centre", "place": "0.5 Å into the amorphous InGaZn₄O₇ from interface 1", "bonds_angstrom": {"Zn26": 1.954, "Zn34": 1.974, "Hf145": 2.061}, "bond_angles_degrees": [106, 115, 128], "iao_charge": -1.17, "O 1s shift, eV": {"HSE06": -0.34, "r²SCAN": -0.28, "PBEsol": -0.24}, "parts_of_PBEsol's_shift_eV": {"initial_state": -0.35, "final_state": 0.11}, "change_eV": {"HSE06": 0.04, "r²SCAN": 0.04, "PBEsol": 0.05}, "parts_of_PBEsol's_change_eV": {"initial_state": 0.12, "final_state": -0.07}, "size_check_eV": 0.02}, {"atom": "O101", "which": "2.6 Å from the defect's centre", "place": "3.5 Å into the amorphous InGaZn₄O₇ from interface 1", "bonds_angstrom": {"Ga7": 1.967, "Zn31": 1.98, "Zn34": 2.064, "In22": 2.14}, "iao_charge": -1.05, "O 1s shift, eV": {"HSE06": 0.07, "r²SCAN": 0.09, "PBEsol": 0.12}, "parts_of_PBEsol's_shift_eV": {"initial_state": 0.24, "final_state": -0.12}, "change_eV": {"HSE06": -0.36, "r²SCAN": -0.33, "PBEsol": -0.28}, "parts_of_PBEsol's_change_eV": {"initial_state": -0.02, "final_state": -0.26}, "size_check_eV": 0.02}], "near_atoms_angstrom": {"Ga7": [-0.1, 1.07, -1.09], "Zn35": [0.28, -1.67, 0.07], "Zn31": [-1.96, -0.35, -0.13], "Zn24": [1.12, 0.99, 1.35], "O101": [-1.99, 1.52, -0.79], "O230": [1.04, 2.46, -0.53], "O76": [0.34, -1.97, -1.87], "O68": [2.8, 0.09, 0.36], "O201": [-2.22, -0.45, 1.8], "O236": [0.5, -0.25, 2.85], "O118": [0.25, 0.99, -2.89], "O78": [-0.81, 2.09, 2.14], "O220": [1.53, -2.62, 1.21], "O104": [-1.33, -2.93, 0.55], "Zn39": [1.23, -0.68, -3.02], "Zn34": [-2.1, 2.8, 0.82], "O95": [-3.09, -1.46, -1.32]}, "PBEsol's initial-state changes of the near atoms' lines, with no hole, eV": {"Ga7 2p": 0.45, "Zn35 2p": 0.65, "Zn31 2p": 0.56, "Zn24 2p": 0.46, "O101 1s": -0.02, "O230 1s": 0.14, "O76 1s": 0.05, "O68 1s": 0.16, "O201 1s": 0.08, "O236 1s": 0.09, "O118 1s": -0.08, "O78 1s": 0.12, "O220 1s": -0.11, "O104 1s": -0.01, "Zn39 2p": 0.01, "Zn34 2p": -0.05, "O95 1s": -0.01}}], "agreement_of_the_functionals_on_the_changes": {"margin": 0.1, "all methods": {"on_each_atom's_sign": {"agree": 7, "disagree": 0, "too_close_to_tell": 1}, "on_each_pair's_order": {"agree": 23, "disagree": 0, "too_close_to_tell": 5}}, "r²SCAN against HSE06": {"on_each_atom's_sign": {"agree": 7, "disagree": 0, "too_close_to_tell": 1}, "on_each_pair's_order": {"agree": 24, "disagree": 0, "too_close_to_tell": 4}, "mean_difference": -0.00625, "mean_absolute_difference_as_percent_of_the_mean_size": 5.5, "mean_absolute_difference_in_changes_between_atoms_as_percent_of_their_mean_size": 6.2}, "PBEsol against HSE06": {"on_each_atom's_sign": {"agree": 7, "disagree": 0, "too_close_to_tell": 1}, "on_each_pair's_order": {"agree": 23, "disagree": 0, "too_close_to_tell": 5}, "mean_difference": -0.0137, "mean_absolute_difference_as_percent_of_the_mean_size": 18.8, "mean_absolute_difference_in_changes_between_atoms_as_percent_of_their_mean_size": 20.4}}, "median minutes for one hole on 32 CPUs, with each functional starting from the last one's orbitals": {"PBEsol": 7.9, "r²SCAN": 7.9, "HSE06": 82.5}, "run_times": ["single points of the ground state in VASP, in PBEsol, then r²SCAN, then HSE06, 3 runs (262 to 263 atoms): 6,777 to 10,325 s each on 32 vCPUs (AMD EPYC, Intel Xeon).", "single points with a core hole in VASP, in PBEsol, then r²SCAN, then HSE06, 24 runs (262 to 263 atoms): 3,992 to 9,325 s each on 32 vCPUs (AMD EPYC, Intel Xeon)."]}